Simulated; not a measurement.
{"material": "amorphous SiO₂/largely crystalline HfO₂ with an oxide layer of 75% Zr and 25% Sr", "family": "dipole layers between amorphous silica and largely crystalline hafnia", "design": {"dopant": "Sr", "codopant": "Zr", "share": 75}, "added_cations_1e14_per_cm2": {"Sr": 1.81, "Zr": 5.44}, "method": "Learned potentials made this structure. NEP89 quenched the two films, and PET-MAD relaxed them, and then, with every mass set to 25 u, melted the middle of the stack at 5000 K, held it at 3200 K for 4.5 ps, cooled it to 1400 K in 9 ps and then to 100 K, and relaxed it. r²SCAN at 500 eV (PAW, Γ point, dipole correction) then relaxed it for up to 12 steps, towards 0.12 eV/Å. Atoms tagged 0 stayed where the potentials put them, and those tagged 2 moved as one body. The undoped stacks' and crystalline oxides' values were calculated beforehand in the DFT code, with the same PAW files. A threshold shift is the vacuum step of a blank, which is the same stack with a layer of HfO₂, less this stack's.", "check_against_measurements": "This method missed its check: for six elements, differences between mean shifts were 0.32 V off, where 0.25 was allowed and predicting no change gives 0.44. That supports a large change's direction, and not its size. The other quantities are unchecked. Measured with Sr alone, in other stacks: the most negative of five caps of unknown dose (Kirsch et al., Applied Physics Letters, 2008), whose shifts were 0.25 to 0.6 V in size (Sivasubramani et al., VLSI Symposium 2007). No measured shift was compared for Zr.", "limits": "There is no silicon channel, gate metal or fixed charge, and the layer was put at the interface by hand. The potentials have no explicit long-range electrostatics. PET-MAD's energies favour large dipoles more than r²SCAN's do, so it probably exaggerates differences between layers. The slab's free faces can set its gap. The melt's height is fixed by an assumed volume for each oxide, which the added thickness mostly repeats.", "note": "This is one small glass. Its step scatters from glass to glass by 0.6 to 1.2 V, depending on the layer, so only the mean of many is a prediction. A state's shares are as the DFT code divides it among the atoms, and another division would give other shares.", "zero_of_the_shifts": "The blank only adds HfO₂ to HfO₂, which should shift nothing, yet its vacuum step lies 0.26 ± 0.05 V from that of the stack with no layer, for an unknown cause. So the zero of these shifts is unsure by about that much, and those from the blank were mostly more negative than the measured ones.", "threshold_shift_of_all_cells_V": {"mean": -0.429, "standard_error": 0.064, "cells": 127, "mean_from_the_stack_with_no_layer": -0.161}, "r2SCAN": {"vacuum_step_hafnia_less_silica_eV": -0.588, "slab_gap_eV": 4.157, "highest_filled_state_shares": {"Si": 0.0, "O": 0.94, "Hf": 0.06, "Zr": 0.0, "Sr": 0.0}, "lowest_empty_state_shares": {"Si": 0.04, "O": 0.44, "Hf": 0.11, "Zr": 0.38, "Sr": 0.02}, "threshold_shift_V": -1.196, "largest_force_left_eV_per_angstrom": 0.107, "dopants": {"Sr": {"effective_coordination_number": 5.73, "oxygen_bond_angstrom": 2.582, "share_of_its_oxygens_on_Si": 0.42, "share_of_its_oxygens_on_Hf": 0.42}, "Zr": {"effective_coordination_number": 5.72, "oxygen_bond_angstrom": 2.105, "share_of_its_oxygens_on_Si": 0.27, "share_of_its_oxygens_on_Hf": 0.69}}, "Si_O_Si_bridges": 44, "oxygens_on_one_Si": 8, "O_O_bonds": 0}, "structure_from_the_learned_potentials": {"cell_angstrom": [10.5, 10.5, 29.0], "elements": "Si Si Si O O Si O Si O O O O O Si O Si O Si O O O Si O O Si O O O O O Si Si Si O Si Si O Si O O O O Si O Si O O O O O Si Si O O O Si Si O O O Si O O Si O O O O O O O O O O Hf O Hf Hf Hf O O Hf O O O O O O Hf Hf O Hf Hf O O Hf Hf O O Hf Hf Hf O O O Hf O Hf O Hf Hf O O O O O Hf O O Hf O O O O O O O O O O Hf O O O O O Hf O O Hf O O O Hf O O O O Zr Zr O O O O Sr O Zr Zr Zr O O O O Zr O Sr", "tags": "0111111110000101010111011111001000110011111001111100000000010000100101112111222211211221122121221212212121112212111211221111212112112221212222211111111111111111111111", "positions_angstrom": [[6.223, 4.49, 6.477], [6.176, 4.258, 9.567], [8.545, 2.623, 10.592], [5.696, 1.72, 12.552], [0.54, 4.194, 16.348], [2.286, 5.914, 9.83], [1.292, 4.888, 9.032], [0.355, 9.73, 12.901], [1.254, 7.061, 10.331], [4.187, 0.811, 5.827], [7.568, 8.087, 5.928], [6.368, 3.982, 8.005], [7.666, 4.291, 5.729], [4.292, 4.618, 11.662], [9.73, 7.758, 7.41], [5.393, 0.453, 11.601], [4.166, 2.169, 8.021], [9.435, 1.953, 13.554], [9.373, 4.705, 7.664], [8.739, 2.2, 12.117], [4.587, 9.94, 12.574], [3.162, 9.168, 12.69], [4.89, 8.663, 6.282], [10.38, 8.401, 13.683], [6.202, 7.111, 12.058], [6.263, 5.839, 9.695], [5.429, 7.907, 10.843], [6.742, 10.372, 10.836], [3.679, 10.112, 8.12], [10.27, 10.38, 7.137], [7.429, 0.091, 9.338], [9.988, 9.17, 8.151], [6.169, 7.696, 6.737], [6.127, 0.39, 8.302], [5.338, 7.116, 9.424], [4.848, 2.503, 13.744], [9.416, 6.224, 5.38], [9.2, 7.764, 5.875], [9.837, 3.458, 10.086], [3.956, 3.652, 12.905], [2.836, 5.267, 11.256], [0.192, 9.398, 11.298], [1.324, 8.678, 10.341], [8.571, 9.499, 8.828], [10.389, 3.931, 8.676], [5.294, 5.751, 12.276], [8.337, 1.426, 9.533], [7.284, 3.594, 10.496], [3.731, 6.592, 9.174], [9.945, 0.421, 13.5], [9.216, 4.729, 6.034], [3.746, 9.859, 6.5], [6.428, 7.874, 8.361], [5.076, 3.48, 5.872], [2.205, 9.547, 5.96], [0.645, 10.102, 5.804], [0.906, 2.618, 6.134], [0.977, 9.071, 8.771], [0.717, 1.18, 5.332], [4.78, 3.869, 10.312], [3.995, 2.358, 6.401], [5.842, 6.102, 6.439], [2.51, 2.918, 6.009], [4.596, 0.791, 8.783], [4.422, 0.902, 10.365], [0.59, 2.769, 7.754], [10.373, 3.712, 5.458], [2.735, 8.974, 11.083], [10.183, 8.895, 5.109], [6.38, 7.971, 13.454], [8.493, 2.332, 14.844], [7.775, 6.814, 11.799], [9.771, 4.586, 22.069], [6.847, 0.271, 15.522], [8.202, 4.482, 18.693], [2.714, 8.609, 18.015], [1.022, 0.45, 22.362], [6.271, 8.359, 23.459], [2.767, 3.112, 23.461], [6.271, 9.833, 22.07], [3.964, 5.593, 15.438], [9.513, 1.815, 19.701], [6.271, 1.86, 21.876], [2.505, 3.559, 18.665], [7.817, 2.324, 18.116], [4.519, 1.816, 23.834], [1.021, 1.821, 23.834], [5.811, 7.13, 16.245], [6.424, 1.82, 19.71], [9.771, 3.114, 23.461], [2.772, 9.836, 22.076], [9.697, 7.413, 19.629], [6.268, 3.111, 23.461], [1.013, 8.578, 19.99], [1.021, 7.069, 23.835], [9.774, 8.363, 23.463], [4.377, 9.996, 18.186], [2.771, 1.863, 21.876], [4.81, 8.402, 19.39], [4.521, 0.449, 22.361], [4.519, 5.697, 22.354], [6.782, 2.084, 16.361], [6.274, 7.109, 21.872], [8.14, 5.926, 20.264], [8.017, 1.816, 23.832], [10.496, 8.381, 15.899], [2.958, 6.067, 18.011], [2.929, 1.927, 19.795], [8.022, 7.066, 23.828], [1.02, 5.702, 22.358], [6.386, 7.164, 19.782], [1.017, 4.263, 23.888], [2.75, 0.747, 18.13], [5.327, 3.624, 17.092], [1.151, 5.991, 20.037], [4.52, 4.257, 23.882], [0.97, 4.875, 18.199], [7.815, 3.262, 20.256], [9.777, 1.865, 21.878], [2.772, 8.361, 23.461], [7.632, 5.514, 14.475], [10.127, 5.761, 13.997], [10.174, 3.613, 19.064], [10.045, 0.796, 18.126], [8.019, 4.258, 23.884], [7.917, 8.311, 19.434], [9.773, 9.835, 22.074], [7.95, 0.595, 20.274], [7.871, 4.262, 16.606], [6.27, 4.583, 22.069], [2.74, 7.357, 19.708], [10.172, 8.436, 17.859], [4.522, 7.064, 23.828], [2.77, 7.112, 21.874], [9.782, 7.115, 21.875], [4.492, 0.578, 20.172], [8.02, 5.698, 22.357], [1.058, 0.966, 20.193], [2.768, 4.585, 22.073], [8.021, 0.447, 22.361], [4.523, 9.506, 23.886], [8.02, 9.507, 23.887], [1.023, 9.511, 23.891], [4.412, 4.598, 18.61], [1.524, 7.124, 15.814], [5.966, 3.263, 14.662], [8.414, 8.183, 15.36], [5.734, 0.967, 17.881], [9.402, 4.271, 15.174], [0.973, 9.996, 18.413], [4.399, 5.959, 20.232], [0.143, 2.982, 13.887], [3.252, 7.908, 13.68], [4.729, 3.102, 19.865], [1.754, 1.679, 15.532], [6.317, 5.573, 18.468], [6.439, 8.869, 15.305], [3.485, 7.405, 16.217], [8.626, 7.018, 13.605], [4.574, 9.262, 16.294], [3.866, 1.676, 14.645], [1.905, 10.138, 13.21], [0.963, 10.003, 16.194], [6.006, 5.154, 15.744], [9.667, 5.938, 18.17], [2.046, 5.657, 13.797]]}, "structure_after_r2SCAN": {"cell_angstrom": [10.5, 10.5, 29.0], "elements": "Si Si Si O O Si O Si O O O O O Si O Si O Si O O O Si O O Si O O O O O Si Si Si O Si Si O Si O O O O Si O Si O O O O O Si Si O O O Si Si O O O Si O O Si O O O O O O O O O O Hf O Hf Hf Hf O O Hf O O O O O O Hf Hf O Hf Hf O O Hf Hf O O Hf Hf Hf O O O Hf O Hf O Hf Hf O O O O O Hf O O Hf O O O O O O O O O O Hf O O O O O Hf O O Hf O O O Hf O O O O Zr Zr O O O O Sr O Zr Zr Zr O O O O Zr O Sr", "tags": "0111111110000101010111011111001000110011111001111100000000010000100101112111222211211221122121221212212121112212111211221111212112112221212222211111111111111111111111", "positions_angstrom": [[6.223, 4.49, 6.477], [6.17, 4.245, 9.561], [8.527, 2.593, 10.518], [5.666, 1.658, 12.501], [0.631, 3.911, 16.073], [2.269, 5.897, 9.804], [1.285, 4.866, 9.006], [0.407, 9.624, 12.849], [1.21, 7.026, 10.274], [4.187, 0.811, 5.827], [7.568, 8.087, 5.928], [6.368, 3.982, 8.005], [7.666, 4.291, 5.729], [4.272, 4.587, 11.598], [9.73, 7.758, 7.41], [5.402, 0.382, 11.573], [4.166, 2.169, 8.021], [9.463, 1.827, 13.393], [9.373, 4.705, 7.664], [8.717, 2.0, 11.98], [4.633, 9.841, 12.544], [3.218, 9.06, 12.671], [4.89, 8.663, 6.282], [10.413, 8.254, 13.523], [6.239, 7.01, 11.915], [6.22, 5.826, 9.652], [5.422, 7.883, 10.791], [6.765, 10.348, 10.807], [3.679, 10.112, 8.12], [10.27, 10.38, 7.137], [7.428, 0.087, 9.31], [9.988, 9.17, 8.151], [6.169, 7.696, 6.737], [6.127, 0.39, 8.302], [5.3, 7.105, 9.376], [4.812, 2.45, 13.67], [9.416, 6.224, 5.38], [9.2, 7.764, 5.875], [9.832, 3.444, 10.078], [3.939, 3.592, 12.808], [2.819, 5.238, 11.213], [0.241, 9.411, 11.236], [1.348, 8.635, 10.316], [8.571, 9.499, 8.828], [10.389, 3.931, 8.676], [5.3, 5.692, 12.187], [8.296, 1.456, 9.407], [7.289, 3.601, 10.494], [3.7, 6.589, 9.121], [10.024, 0.319, 13.461], [9.216, 4.729, 6.034], [3.746, 9.859, 6.5], [6.428, 7.874, 8.361], [5.076, 3.48, 5.872], [2.205, 9.547, 5.96], [0.645, 10.102, 5.804], [0.906, 2.618, 6.134], [0.977, 9.071, 8.771], [0.717, 1.18, 5.332], [4.768, 3.825, 10.257], [3.995, 2.358, 6.401], [5.842, 6.102, 6.439], [2.51, 2.918, 6.009], [4.596, 0.791, 8.783], [4.405, 0.839, 10.361], [0.59, 2.769, 7.754], [10.373, 3.712, 5.458], [2.772, 8.828, 11.08], [10.183, 8.895, 5.109], [6.475, 7.877, 13.282], [8.54, 2.192, 14.682], [7.795, 6.664, 11.627], [9.828, 4.259, 21.769], [6.858, 0.161, 15.175], [8.295, 4.193, 18.454], [2.803, 8.326, 17.742], [1.079, 0.124, 22.062], [6.328, 8.032, 23.159], [2.824, 2.786, 23.161], [6.328, 9.506, 21.77], [4.066, 5.382, 15.276], [9.599, 1.51, 19.361], [6.328, 1.534, 21.576], [2.522, 3.237, 18.398], [7.934, 2.03, 17.854], [4.576, 1.489, 23.534], [1.078, 1.494, 23.534], [5.818, 7.022, 16.047], [6.495, 1.539, 19.442], [9.828, 2.788, 23.162], [2.829, 9.509, 21.776], [9.758, 7.12, 19.365], [6.325, 2.784, 23.161], [1.088, 8.261, 19.715], [1.078, 6.742, 23.535], [9.831, 8.036, 23.163], [4.447, 9.73, 17.939], [2.828, 1.536, 21.576], [4.862, 8.11, 19.139], [4.578, 0.122, 22.061], [4.576, 5.37, 22.055], [6.816, 1.896, 16.146], [6.331, 6.782, 21.572], [8.179, 5.626, 19.957], [8.074, 1.489, 23.532], [10.56, 7.986, 15.691], [2.957, 5.739, 17.818], [2.977, 1.62, 19.515], [8.079, 6.739, 23.528], [1.077, 5.375, 22.058], [6.431, 6.882, 19.485], [1.074, 3.936, 23.588], [2.822, 0.464, 17.841], [5.382, 3.33, 16.92], [1.166, 5.688, 19.779], [4.576, 3.93, 23.582], [1.056, 4.628, 17.933], [7.866, 2.974, 19.989], [9.834, 1.538, 21.578], [2.829, 8.034, 23.161], [7.651, 5.367, 14.325], [10.162, 5.68, 13.963], [10.219, 3.35, 18.793], [10.28, 0.629, 17.729], [8.076, 3.932, 23.584], [7.975, 8.021, 19.202], [9.83, 9.509, 21.774], [8.036, 0.305, 19.958], [7.908, 4.021, 16.415], [6.327, 4.256, 21.769], [2.811, 7.058, 19.426], [10.177, 8.204, 17.633], [4.579, 6.737, 23.528], [2.827, 6.786, 21.574], [9.839, 6.788, 21.575], [4.542, 0.271, 19.884], [8.077, 5.371, 22.057], [1.107, 0.62, 19.901], [2.825, 4.258, 21.773], [8.078, 0.12, 22.061], [4.58, 9.179, 23.586], [8.076, 9.181, 23.587], [1.08, 9.184, 23.591], [4.414, 4.292, 18.376], [1.574, 6.72, 15.676], [5.995, 3.164, 14.528], [8.448, 7.993, 15.194], [5.832, 0.68, 17.624], [9.396, 4.123, 15.013], [1.061, 9.668, 18.134], [4.486, 5.653, 19.954], [0.136, 2.92, 13.623], [3.366, 7.839, 13.713], [4.754, 2.79, 19.613], [1.662, 1.367, 15.531], [6.333, 5.339, 18.092], [6.505, 8.756, 15.108], [3.543, 7.28, 15.812], [8.64, 6.87, 13.437], [4.627, 9.146, 16.021], [3.75, 1.7, 14.551], [1.957, 10.005, 13.182], [1.109, 9.559, 15.942], [6.078, 5.026, 15.688], [9.742, 5.675, 17.852], [1.99, 4.896, 13.94]]}, "run_times": ["melt and quench of 2 cells with the learned potential PET-MAD, 64 runs (166 atoms): 2,000 to 5,212 s each on 4 vCPUs (AMD EPYC, Intel Xeon).", "r²SCAN relaxation, 128 runs (166 atoms): 101 to 847 s each on 16 vCPUs (AMD EPYC, Intel Xeon).", "HSE06 single point, 4 runs (166 atoms): 490 to 643 s each on 16 vCPUs (AMD EPYC)."]}